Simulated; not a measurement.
{"formula": "BaAu9Bi2", "space_group": "R-3m", "property": "Bader charges", "method": {"name": "r²SCAN, with Bader's analysis of the density", "program": "our DFT code", "known_error": "In our tests on over 100 crystals, our DFT code's and VASP's mean charges of an element differed by 0.01 e in the median, and by about 0.3 e at most, in perchlorates, where our DFT code's match a calculation with all the electrons."}, "notes": ["A Bader charge is not an oxidation state: in a salt it's usually smaller, and in an alloy it also counts how the atoms share the space.", "Our own script averages the atoms' charges, and gives any maximum of the density on a bond between two like atoms of a non-metal or metalloid to those atoms.", "Electrons between the atoms, as in an electride, count as an atom's unless the density has a maximum there.", "The values leave out spin–orbit coupling."], "structure": {"cell": {"a": 5.725, "c": 27.717}, "sites": [["Ba", "3a", 0, 0, 0], ["Au", "3b", 0, 0, 0.5], ["Au", "6c", 0, 0, 0.3335], ["Au", "18h", 0.1652, 0.8348, 0.2497], ["Bi", "6c", 0, 0, 0.1496]], "relaxed_in": "r²SCAN", "starting_structure": "a calculated one from the Alexandria database"}, "values": {"mean_charges_e": {"Ba": 1.41, "Au": -0.26, "Bi": 0.46}, "mean_basin_volumes_Å3": {"Ba": 24.2, "Au": 20.8, "Bi": 25.6}}, "ground_state": {"method": "r²SCAN", "program": "our DFT code", "energy_above_hull_meV_per_atom": 11, "magnetic_order": "none"}, "run_times": {"this_property": ["Our DFT code, r²SCAN single point with Bader charges (12 atoms, 392 k-points): 40 s on 4 vCPUs (AMD EPYC)."]}}